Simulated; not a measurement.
{"formula": "Li2Mg2(SO4)3", "space_group": "Pbcn", "property": "point defect", "of": {"defect": "Cl on O's site", "site": ["O", "8d", 0.0629, 0.4535, 0.6412]}, "method": {"name": "r²SCAN supercell at one k-point, searched from several starting structures in PBEsol, relaxed in VASP, given its energies by single points in our DFT code, corrected for its size, and set against HSE06's band edges", "program": "VASP 6.6.1 for the supercells' structures, with our DFT code for their energies, our DFT code for the band edges and the permittivity, and pydefect 0.10.1 for the correction", "known_error": "Twenty donors' levels were 0.15 eV from measured ones on average, but the seven deeper than 0.1 eV were 0.4 off and the worst 1.4, and localised holes were up to 0.8 eV too deep; formation energies were 0.5 eV off for Schottky and Frenkel pairs, nearly all in halides, and a like calculation of neutral oxygen vacancies was 0.8 eV off. All those tests but the oxygen vacancies' had VASP's energies for the supercells, and not our DFT code's. The cells weren't relaxed again in our DFT code, which would usually change the energies only slightly."}, "notes": ["The remaining notes are on the crystal's structure and ground state.", "The gap in r²SCAN is typically 20 to 30% too narrow, by our tests."], "caution": "Some of these results are doubtful; see the notes after them.", "structure": {"cell": {"a": 12.143, "b": 8.56, "c": 8.707}, "sites": [["Li", "8d", 0.1808, 0.2146, 0.2233], ["Mg", "8d", 0.1106, 0.2542, 0.5417], ["S", "4c", 0, 0.4528, 0.25], ["S", "8d", 0.1484, 0.1049, 0.8953], ["O", "8d", 0.0353, 0.1483, 0.9305], ["O", "8d", 0.0629, 0.4535, 0.6412], ["O", "8d", 0.0786, 0.3491, 0.332], ["O", "8d", 0.16, 0.0672, 0.3925], ["O", "8d", 0.1819, 0.1671, 0.7432], ["O", "8d", 0.2226, 0.1697, 0.015]], "relaxed_in": "r²SCAN", "starting_structure": "a measured one from the Crystallography Open Database"}, "values": {"host_band_gap_eV": 7.77, "stable_charges": [1, 0, -1], "transition_levels": [{"charges": "+1/0", "above_valence_band_eV": null, "below_conduction_band_eV": null}, {"charges": "0/-1", "above_valence_band_eV": 3.95, "below_conduction_band_eV": 3.82, "kind": "hole localised at the defect"}], "formation_energy_with_fermi_level_at_valence_band_top_eV": {"+1": -0.78, "0": 2.02, "-1": 5.97}, "formation_energy_with_fermi_level_in_mid_gap_eV": 2.02, "growth_for_these_energies": {"favours_the_defect": "most", "chemical_potentials_from_elements_at_0_K_eV": {"Cl": -1.2, "O": -2.13}, "in_equilibrium_with": ["Cl₂ gas at 1000 K and 1 bar", "elemental S", "solid MgSO₄ from the Materials Project", "solid LiCl from the Materials Project"]}, "unpaired_electrons": {"+1": 0, "0": 1, "-1": 0}}, "ground_state": {"method": "r²SCAN", "program": "our DFT code", "energy_above_hull_meV_per_atom": 0, "magnetic_order": "none"}, "notes_on_the_results": {"notes": ["Charges from +1 to −1 were calculated, in a supercell of 76 atoms whose images lie 8.6 Å apart. There, at one mean-value k-point, away from Γ, VASP relaxed twelve defect structures with PBEsol, and then, with r²SCAN, the best at each charge that the defect held. A relaxation stops, often at its first step in the second functional, once it is predicted to gain under 4 meV more in the first or 8 meV in the second, and that gain is counted. One that runs out of steps may have up to 50 meV left. The size correction (after Kumagai and Oba) uses a static permittivity of 5.2 to 5.5 by axis. Of three sites it is on the one that is lowest at a charge of +1, by 0.10 and 0.46 eV in PBEsol. Its other charges were started only there, and on another site its levels may differ. Of the six sites that O has, only three were calculated.", "Aligned by the mean electrostatic potential, HSE06's valence-band top lies 0.87 eV below r²SCAN's, and its conduction-band bottom 0.40 eV above r²SCAN's, whose gap is 6.50 eV with the supercell's settings. Unless it is said below, a deep level stays put while those edges move, so its depth changes by that edge's shift.", "The formation energies and levels are from single points in our DFT code with r²SCAN, at the same k-point, on the structures that VASP relaxed: the perfect cell's and the defect's at charges of +1, 0 and −1, and also as the trapped hole distorts it. The elements' energies are our DFT code's too, as the chemical potentials are. The structures, the spins, the orbitals that decide which states count and the relaxation that follows a capture are VASP's. So are r²SCAN's own gap and band edges above, and the energy by which the perfect crystal traps a carrier, which therefore compares only roughly with the energies here.", "The level (+1/0) isn't settled, since if the localised hole comes out too deep, it comes out too near the valence band. The crossing (+1/−1) doesn't depend on that, and lies 3.37 eV above the valence-band top. At the level (0/−1) the hole is localised on and around one S (one with 3 O neighbours). Its energy is taken from the orbital that it empties, in the distorted cell with that orbital filled, since r²SCAN would spread it out, and moves with the valence-band top from r²SCAN to HSE06. In our tests holes that spread this far over their neighbours came out 0.2 to 0.3 eV too deep in a cell of the usual size.", "At a charge of +1, it has 1 S at 2.04 Å and 1 Mg at 2.54 Å, where O had 1 S at 1.46 Å and 1 Mg at 2.00 Å, and lies 0.8 Å off the site. At a charge of −1, it has 1 Mg at 2.28 Å and 1 Li at 2.34 Å, where O had 1 S at 1.46 Å and 1 Mg at 2.00 Å (of which 1 S is now 3.40 Å away), and lies 1.2 Å off the site, and one S atom has moved 1.1 Å away from the defect's site. At a charge of 0 the defect has the localised hole. 35% of its orbital is on one S, with 58% in all on three O nearby. The S's 3 bonds to O, of 1.50 to 1.54 Å, shorten by 0.06 Å. At one O, the angle between its two bonds opens from 123° to 137°.", "The following capture's numbers are only for information, and aren't settled, since the carrier is loosely trapped, and in GaN such a one's emission came out 0.8 eV too low. At a charge of 0 the defect can capture an electron from the conduction-band bottom, which frees 3.82 eV. The atoms then move, by 3.7 amu^½ Å in mass-weighted distance, and give 1.79 eV to phonons, so the emission peaks at 2.02 eV. Of that relaxation, 0.45 eV is the correction for the cell's size, mostly for the ions' polarisation beyond it. The motion and its forces are only those within the cell. By the forces that set off that motion, the phonons' mean energy is 95 meV, and so the Huang–Rhys factor is 19. That makes the band 0.97 eV wide at half its height in the cold, and 1.00 eV at 300 K. The two states' parabolas cross 0.57 eV up, which is the classical barrier to capture without light. Any error in HSE06's gap passes into these energies.", "By this method a hole also traps itself in the perfect crystal, by 1.05 eV, so no more than the rest of its depth binds it to the defect.", "These numbers aren't settled, and are only for information. Counted from the valence-band top, the runs put the level (+1/0) at 2.80 eV.", "Cl₂ and O₂ are taken as no richer than at 1000 K and 1 bar, and all else is at 0 K. With the Fermi level less than 0.78 eV above the valence-band top, or less than 1.79 eV below the conduction-band bottom, its energy is below zero, so it would form until it had pushed the Fermi level back. The supercell's shape and volume were held, and the strain around this Cl reaches its images, so the formation energies may be too high or too low.", "The charge 0 may not be stable, since its hole moves with a band edge that may lie far beyond HSE06's. Only the nearest neighbours are listed, so longer bonds may be left out. HSE06 often makes so wide a gap too narrow, by a few tenths of an eV or, in the widest, by over 2 eV, so levels may lie further from one edge or both than is given, and one just inside the true gap may be missed. The edges' error also passes into the formation energies of charged states, and of those with a shallow or localised carrier."]}, "run_times": {"this_property": ["Our DFT code, r²SCAN single point (76 atoms, 18 k-points): 9 s on 16 vCPUs (AMD EPYC).", "Our DFT code, HSE06 single point (76 atoms, 8 k-points): 5.8 min on 32 vCPUs (Intel Xeon).", "Our DFT code, r²SCAN single point with band energies (76 atoms, 24 k-points, bands at 4 k-points): 12 s on 16 vCPUs (AMD EPYC).", "Our DFT code, r²SCAN DFPT Γ-point phonons, permittivity and Born charges with their ground state (76 atoms, 18 k-points, further k-points of its own for the field's response): 9.7 min on 16 vCPUs (Intel Xeon).", "pydefect, finite-size charge corrections, 18 runs: 2 to 4 s each on 4 vCPUs (AMD EPYC), summing to 50 s.", "Our DFT code, r²SCAN single point, 5 runs (76 atoms, 1 k-point): from 13 s (charged cell) to 39 s (spin-polarised) on 4 vCPUs (Intel Xeon), summing to 1.8 min.", "Our DFT code, r²SCAN single point with band energies (76 atoms, 24 k-points, bands at 11 k-points): 5.5 min on 4 vCPUs (Intel Xeon).", "Its runs, timed or not, include those on the perfect crystal, and any on an element, but not those behind its hull of competing phases."]}}